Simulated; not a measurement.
{"title": "Dissociative adsorption, on bare β-Si₃N₄(0001): N₂H₄ dissociates at a bond to H", "sort": "dissociative adsorption", "process": "Steps of this sort occur in chemical vapour and atomic layer deposition. These molecules and this surface are one of many combinations that were calculated for comparison, and need not be a working process.", "equation": "N₂H₄ → NHNH₂* + H*", "notation": "A star marks what is bound to the surface.", "surface": "bare β-Si₃N₄(0001)", "molecules": ["N₂H₄, hydrazine"], "series": [{"series": "on several surfaces: N₂H₄ dissociates at a bond to H", "what_changes": "the surface", "here": "bare β-Si₃N₄(0001)"}, {"series": "on bare β-Si₃N₄(0001): HY dissociates at a bond to H", "what_changes": "the molecule HY", "here": "N₂H₄"}], "method": {"slab": "The slab was cut from the bulk crystal, with five atomic planes. Its lowest layers are held at the bulk's places, and their cut bonds are capped with H. Its top was annealed with the learned potential PET-MAD-S 1.6, and r²SCAN+rVV10 then chose among several forms. The cell has r²SCAN+rVV10's own lattice constants. This is the cleaved face, whose threefold Si and twofold N atoms have states in the gap. The crystal's own narrow channels run straight through the slab, to its held back. For this record DFT relaxed all but the 60 held atoms of the slab's 123 (Si₄₅N₆₀H₁₈), in a periodic cell of 13.16 by 13.16 Å at 120° (1.50 nm²) that is 22.5 Å high. Any DFT that went into making the slab beforehand, as for its lattice constants, was done in our DFT code, another plane-wave PAW code.", "dft": "Plane-wave PAW DFT in VASP 6.6.1, with a cutoff of 500 eV, the Γ point alone, Gaussian smearing of 0.01 eV and a dipole correction. Each gas is one molecule in a box, at the same cutoff. The PAW datasets are VASP's H_GW, N_GW_new and Si, whose projectors are applied in real space on slabs. Structures were converged on r²SCAN+rVV10's own forces, to 0.03 eV/Å unless a doubt says otherwise, by our optimiser, in which a learned potential only chooses the next point. Each energy is then a single point from a fresh start, with its total moment held at a whole number. Where a closed shell on a slab had orbitals that polarise easily, or a narrow gap, a start with opposed moments was tried too, and a triplet if that won, if the gap was narrow or, in r²SCAN+rVV10, if one atom had filled and empty levels close together. A molecule with a small gap was tried at other total moments. Other methods began from r²SCAN+rVV10's moments, and on a slab kept an open shell's total. The lowest state is given, and that search can miss a lower one. The values in HSE06-D3(BJ), rev-vdW-DF2 and RPBE are such single points on r²SCAN+rVV10's structures, and not those methods' own minima or saddles. RPBE has no dispersion term, so can put a state that dispersion binds, as it does a large adsorbed molecule, far too high. Short launches in RPBE start each run, seed its spins, and print the charges of r²SCAN+rVV10's orbitals, which they then hold still. Their energies and forces, of which VASP can warn, aren't used.", "search": "Paths were searched with the potential PET-MAD (PET-MAD-S 1.6, learned from r²SCAN without spin), with D3(BJ) added. From 6 choices of reacting atoms it relaxed 197 poses with the bonds half made, tried to climb from 32 of them to saddles, and drove the bonds from 20 other starts, and found 40 paths, repeats included. The choices were of these sorts: with the molecule's H brought to an N atom bonded to two Si, and its N to a Si atom bonded to three N, across the bond between those; with the molecule's H brought to an N atom bonded to two Si, and its N to a Si atom bonded to three N; with the molecule's H brought to an N atom bonded to three Si, and its N to a Si atom bonded to three N, across the bond between those; with the molecule's H brought to an N atom bonded to three Si, and its N to a Si atom bonded to three N. A second learned potential made 158 further searches for saddles and relaxed 200 poses of the adsorbed gas. 4 of the lowest paths were then tried in DFT. The record gives one that runs downhill from the gas if there is one, and otherwise the lowest, preferring those without side reactions. Each saddle has a negative curvature in DFT, and was followed down on both sides. A lower path, or another reaction altogether, may exist. Any barrier between the gas and the path's start wasn't searched for in DFT.", "zero_point_terms": "They are harmonic, from the vibrations of 13 atoms at and around the reacting bonds, with all the others held. Each is for r²SCAN+rVV10's own states, and needn't suit a method whose value is between others. DFT's are from central differences of 0.03 Å, which soften the turning of an X–H, so that a free H₂'s or HF's reads up to about 200i cm⁻¹. "}, "known_errors": ["This sort of step missed our check against measurements. Against 2 measured activation energies of water's and methanol's sticking on Si(001), with zero-point terms added, r²SCAN+rVV10 was off by 0.45 eV on average (123% of their mean size), and too low in each. On the same structures the error was 0.27 eV (74%) in HSE06-D3(BJ), 0.33 eV (92%) in rev-vdW-DF2, 0.15 eV (40%) in RPBE. An apparent activation energy of sticking is only a rough measure of the saddle's energy from the gas. No precursor was checked. These checks, and any counts of repeated searches, are from calculations in our DFT code, another code. On our DFT code's structures for 81 cases, VASP's barriers and energies differed from that code's by a mean 0.016 eV in r²SCAN+rVV10 (1.4% of their mean size), by 0.009 eV or less in HSE06-D3(BJ) and RPBE (under 1%), and by 0.031 eV in rev-vdW-DF2 (3%). In the 38 quickest of 64 cases that were repeated whole, r²SCAN+rVV10's values differed by a median 0.013 eV (1%). But three of those searches ended with another path or site, and had values up to fourfold, or 1.5 eV, apart.", "In 97 random steps of this kind, searched with one potential, a second search with twice the tries found a path more than 0.1 eV lower, or one with no barrier, in 16, where barriers averaged 0.9 eV. Three slower ones hadn't ended, and neither search can find a mechanism that wasn't among its routes.", "In our DFT code, a finer k-mesh moved barriers and reaction energies by under 0.01 eV on average (under 1%), and by 0.17 eV at most.", "Energies are electronic ones, extrapolated to no smearing, with no zero-point, thermal or entropy terms and no spin–orbit coupling. They hold for this slab and coverage, and the slab's size wasn't varied for this case."], "reacting_bonds": {"site_and_mechanism": "with the molecule's H brought to an N atom bonded to two Si, and its N to a Si atom bonded to three N", "bonds_to_form": ["H126–N101", "N124–Si86"], "bonds_to_break": ["H126–N124"]}, "outcome": "One saddle was found on the path.", "values": [{"quantity": "barrier", "definition": "The energy of the saddle less that of the path's start.", "eV": {"r²SCAN+rVV10": 0.31, "HSE06-D3(BJ)": 0.36, "rev-vdW-DF2": 0.28, "RPBE": 0.35}, "agreement": "The slab's 3 methods with dispersion span 0.08 eV, or 26% of r²SCAN+rVV10's value.", "zero_point_term_to_add_eV": {"r²SCAN+rVV10": -0.14}}, {"quantity": "saddle's energy from the gas", "definition": "The energy of the saddle less that of the reactants apart. It's negative where the saddle lies below the gas's level.", "eV": {"r²SCAN+rVV10": -2.78, "HSE06-D3(BJ)": -2.75, "rev-vdW-DF2": -2.6, "RPBE": -1.83}, "agreement": "The slab's 3 methods with dispersion agree on the sign, and span 0.18 eV, or 6% of r²SCAN+rVV10's value. RPBE, without dispersion, has the same sign as r²SCAN+rVV10.", "zero_point_term_to_add_eV": {"r²SCAN+rVV10": -0.03}}, {"quantity": "reverse barrier", "definition": "The energy of the saddle less that of the path's end.", "eV": {"r²SCAN+rVV10": 0.31, "HSE06-D3(BJ)": 0.34, "rev-vdW-DF2": 0.28, "RPBE": 0.35}, "agreement": "The slab's 3 methods with dispersion span 0.06 eV, or 19% of r²SCAN+rVV10's value.", "zero_point_term_to_add_eV": {"r²SCAN+rVV10": -0.1}}, {"quantity": "adsorption energy", "definition": "The energy of the path's start less that of the reactants apart. It's negative where the gas binds. In that state Si86–N124 formed already, though none of the step's bonds has parted. Only places near the reacting sites were searched.", "eV": {"r²SCAN+rVV10": -3.1, "HSE06-D3(BJ)": -3.1, "rev-vdW-DF2": -2.88, "RPBE": -2.18}, "agreement": "The slab's 3 methods with dispersion agree on the sign, and span 0.22 eV, or 7% of r²SCAN+rVV10's value. RPBE, without dispersion, has the same sign as r²SCAN+rVV10.", "zero_point_term_to_add_eV": {"r²SCAN+rVV10": 0.11}}, {"quantity": "reaction energy", "definition": "The energy of the path's end less that of the reactants apart. It's negative where the step releases energy. The product is the minimum in which this path ends, and may not be the lowest.", "eV": {"r²SCAN+rVV10": -3.09, "HSE06-D3(BJ)": -3.09, "rev-vdW-DF2": -2.88, "RPBE": -2.18}, "agreement": "The slab's 3 methods with dispersion agree on the sign, and span 0.21 eV, or 7% of r²SCAN+rVV10's value. RPBE, without dispersion, has the same sign as r²SCAN+rVV10.", "zero_point_term_to_add_eV": {"r²SCAN+rVV10": 0.07}}, {"quantity": "reaction energy to the lowest product found", "definition": "The same equation's energy, to the lowest product of a separate search over sites and conformers, which a learned potential proposed and DFT relaxed. No path to that product was calculated. This case's series take this value. Its route or site, before it relaxed: with the molecule's H brought to an N atom bonded to two Si, and its N to a Si atom bonded to three N, across the bond between those. In it Si89 is bonded to N124, N101, N83 and N95; N101 is bonded to H126, Si65 and Si89; N124 is bonded to H127, N125 and Si89; H126 is bonded to N101.", "eV": {"r²SCAN+rVV10": -3.65, "HSE06-D3(BJ)": -3.68, "rev-vdW-DF2": -3.39, "RPBE": -2.69}, "agreement": "The slab's 3 methods with dispersion agree on the sign, and span 0.29 eV, or 8% of r²SCAN+rVV10's value. RPBE, without dispersion, has the same sign as r²SCAN+rVV10."}], "rate_constants": {"about": "log₁₀ of rates in s⁻¹ over one saddle at one site, by harmonic transition-state theory. Each takes its method's energies, and r²SCAN+rVV10's quantum vibrations of the atoms that the zero-point terms cover, with those under 50 cm⁻¹ raised to that. The spread is that of the methods with dispersion. It isn't the whole error, since tunnelling, other paths, anharmonic motion and the other atoms' entropy are left out. None is given where a barrier is too low for the theory, or from a molecule that the method binds by under 3kT. They haven't been checked against measurements, and aren't rates of growth or etching.", "tables": [{"of": "From the path's start over the saddle. The molecule can desorb instead, so this doesn't rank gases by how readily they react.", "rates": [{"celsius": 100, "log10_per_second": {"r²SCAN+rVV10": 10.2, "HSE06-D3(BJ)": 9.6, "rev-vdW-DF2": 10.7, "RPBE": 9.8}, "spread_in_decades": 1.1}, {"celsius": 200, "log10_per_second": {"r²SCAN+rVV10": 10.8, "HSE06-D3(BJ)": 10.3, "rev-vdW-DF2": 11.2, "RPBE": 10.4}, "spread_in_decades": 0.9}, {"celsius": 300, "log10_per_second": {"r²SCAN+rVV10": 11.2, "HSE06-D3(BJ)": 10.8, "rev-vdW-DF2": 11.5, "RPBE": 10.9}, "spread_in_decades": 0.7}, {"celsius": 400, "log10_per_second": {"r²SCAN+rVV10": 11.4, "HSE06-D3(BJ)": 11.1, "rev-vdW-DF2": 11.7, "RPBE": 11.2}, "spread_in_decades": 0.6}]}, {"of": "Backwards from the path's end over the saddle.", "rates": [{"celsius": 100, "log10_per_second": {"r²SCAN+rVV10": 9.8, "HSE06-D3(BJ)": 9.4, "rev-vdW-DF2": 10.2, "RPBE": 9.3}, "spread_in_decades": 0.8}, {"celsius": 200, "log10_per_second": {"r²SCAN+rVV10": 10.5, "HSE06-D3(BJ)": 10.2, "rev-vdW-DF2": 10.8, "RPBE": 10.1}, "spread_in_decades": 0.6}, {"celsius": 300, "log10_per_second": {"r²SCAN+rVV10": 10.9, "HSE06-D3(BJ)": 10.6, "rev-vdW-DF2": 11.1, "RPBE": 10.5}, "spread_in_decades": 0.5}, {"celsius": 400, "log10_per_second": {"r²SCAN+rVV10": 11.2, "HSE06-D3(BJ)": 11.0, "rev-vdW-DF2": 11.4, "RPBE": 10.9}, "spread_in_decades": 0.4}]}]}, "notes": ["HSE06-D3(BJ)'s exact exchange is on VASP's coarser grid (PRECFOCK = Fast). "], "states": {"about": "All of these are r²SCAN+rVV10's, unless a key names another method. An atom's number is its place in the cell, and a bonded neighbour is any atom within about 1.3 times the sum of the covalent radii, which at a saddle can be a mere contact. Energies count from the surface before the step, with any arriving gas far away. An imaginary wavenumber is from DFT's curvature along a direction that the optimiser's model gave, so its size is roughly a lower limit. Stiff vibrations are the harmonic ones above 1300 cm⁻¹, of the atoms around the reacting bonds alone. A slab's gap and edges are those of the whole thin slab at its k-points, surface states and underside included, so they aren't the material's own. Where a molecule has no bound empty level, its LUMO is a state of its box. The dipole is the whole cell's, and is positive where its positive end is on top. Bader's charges are from VASP's smooth valence density, in basins that critic2 found, and in tests lay up to 0.23 e from those of our DFT code (about 6% of Si's, and 10% of H's). ", "in_order": [{"state": "the surface before the step", "is": "a minimum", "bonded_neighbours_Å": {"Si86": "N97 1.60, N80 1.70, N95 1.74", "N101": "Si89 1.60, Si65 1.68"}, "bader_charges_e": {"Si86": 2.91, "N101": -2.15}, "gap_eV": {"r²SCAN+rVV10": 2.87, "HSE06-D3(BJ)": 3.77}, "band_edges_from_the_vacuum_eV": {"r²SCAN+rVV10": {"highest_filled": -6.21, "lowest_empty": -3.34}, "HSE06-D3(BJ)": {"highest_filled": -6.76, "lowest_empty": -2.99}}, "dipole_e_Å": -1.15}, {"state": "the arriving gas", "is": "a molecule of N₂H₄", "lengths_Å": {"H126–N124": 1.02}, "stiff_vibrations_per_cm": [1328, 1666, 1680, 3418, 3430, 3524, 3530], "bonded_neighbours_Å": {"N124": "H127 1.01, H126 1.02, N125 1.43", "H126": "N124 1.02"}, "bader_charges_e": {"N124": -0.81, "H126": 0.4}, "homo_lumo_gap_eV": {"r²SCAN+rVV10": 5.76, "HSE06-D3(BJ)": 6.31}}, {"state": "the path's start", "is": "a minimum", "energy_eV": -3.1, "lengths_Å": {"H126–N101": 2.19, "N124–Si86": 1.84, "H126–N124": 1.03}, "stiff_vibrations_per_cm": [1349, 1451, 1627, 1677, 2961, 3233, 3401, 3480], "bonded_neighbours_Å": {"Si86": "N97 1.62, N80 1.74, N95 1.81, N124 1.84", "N101": "Si89 1.61, Si65 1.69", "N124": "H126 1.03, H127 1.05, N125 1.46, Si86 1.84", "H126": "N124 1.03"}, "bader_charges_e": {"Si86": 3.05, "N101": -2.17, "N124": -1.18, "H126": 0.52, "sum over the atoms from the gas": 0.02}, "gap_eV": {"r²SCAN+rVV10": 2.68, "HSE06-D3(BJ)": 3.57}, "dipole_e_Å": -0.77}, {"state": "the saddle", "is": "a saddle", "energy_eV": -2.78, "lengths_Å": {"H126–N101": 1.32, "N124–Si86": 1.79, "H126–N124": 1.34}, "angles_deg": {"N124–H126–N101": 162, "H126–N124–Si86": 97}, "imaginary_wavenumber_per_cm": 1158, "stiff_vibrations_per_cm": [1431, 1497, 1613, 1671, 3297, 3417, 3504], "bonded_neighbours_Å": {"Si86": "N97 1.63, N80 1.75, N124 1.79, N95 1.84", "N101": "H126 1.32, Si89 1.64, Si65 1.73", "N124": "H127 1.03, H126 1.34, N125 1.45, Si86 1.79", "H126": "N101 1.32, N124 1.34"}, "bader_charges_e": {"Si86": 3.04, "N101": -2.08, "N124": -1.2, "H126": 0.5, "sum over the atoms from the gas": -0.11}, "gap_eV": {"r²SCAN+rVV10": 2.62, "HSE06-D3(BJ)": 3.51}, "dipole_e_Å": -0.93}, {"state": "the path's end", "is": "a minimum", "energy_eV": -3.09, "lengths_Å": {"H126–N101": 1.04, "N124–Si86": 1.73, "H126–N124": 2.16}, "stiff_vibrations_per_cm": [1307, 1410, 1669, 3195, 3399, 3479, 3502], "bonded_neighbours_Å": {"Si86": "N97 1.63, N124 1.73, N80 1.77, N95 1.87", "N101": "H126 1.04, Si89 1.67, Si65 1.76", "N124": "H127 1.01, N125 1.45, Si86 1.73", "H126": "N101 1.04"}, "bader_charges_e": {"Si86": 3.05, "N101": -2.01, "N124": -1.26, "H126": 0.51, "sum over the atoms from the gas": -0.23}, "gap_eV": {"r²SCAN+rVV10": 2.39, "HSE06-D3(BJ)": 3.28}, "dipole_e_Å": -1.11}]}, "structures": {"about": "Positions in Å of the reacting groups and the atoms that hold them, with the vacuum along +z. The slab is periodic in its plane, so two bonded atoms may be printed a cell apart. The minima and saddles are r²SCAN+rVV10's.", "the path's start": "Si65 5.08 9.17 11.64; N80 2.01 9.02 11.55; Si86 1.38 9.82 12.96; Si89 3.84 11.38 12.78; N95 2.18 11.41 13.24; N97 -0.24 9.91 13.04; N101 4.61 9.99 13.05; N124 2.11 8.93 14.40; N125 1.52 9.29 15.68; H126 3.13 9.13 14.41; H127 2.05 7.89 14.23; H128 0.51 9.27 15.50; H129 1.73 10.27 15.81", "the saddle": "Si65 5.07 9.16 11.62; N80 2.01 9.01 11.55; Si86 1.40 9.76 13.01; Si89 3.79 11.43 12.76; N95 2.16 11.42 13.23; N97 -0.23 9.90 13.05; N101 4.53 9.99 13.04; N124 2.42 9.01 14.28; N125 2.27 9.48 15.64; H126 3.61 9.38 13.76; H127 2.41 7.99 14.27; H128 1.27 9.57 15.83; H129 2.64 10.43 15.67", "the path's end": "Si65 5.10 9.14 11.57; N80 2.00 9.01 11.59; Si86 1.35 9.71 13.08; Si89 3.74 11.45 12.76; N95 2.13 11.40 13.25; N97 -0.26 9.94 13.04; N101 4.60 10.04 13.00; N124 2.13 8.99 14.44; N125 1.67 9.47 15.73; H126 4.11 9.43 13.68; H127 2.19 7.97 14.47; H128 0.67 9.68 15.67; H129 2.14 10.36 15.91"}, "run_times": ["search for the step's paths with the learned potential PET-MAD and D3(BJ) (129 atoms): 6,298 s on 16 vCPUs (AMD EPYC).", "first guesses at the step's saddles with the learned potential PET-MAD and D3(BJ) (129 atoms): 481 s on 16 vCPUs (AMD EPYC).", "searches for saddles and their ends with a learned potential, and not DFT, 3 runs (129 atoms): 8 to 183 s each on one shared H100.", "turning groups about their bonds, with no energies: 5 s on 4 vCPUs (AMD EPYC).", "relaxations with a learned potential, and not DFT, 2 runs (129 atoms): 29 to 37 s each on one shared H100.", "checks of the proposed structures with the learned potential PET-MAD and D3(BJ), 2 runs (129 atoms): 20 to 196 s each on 8 vCPUs (AMD EPYC, Intel Xeon).", "r²SCAN+rVV10 relaxation in VASP, with the learned potential PET-MAD choosing the steps, 9 runs (123 to 129 atoms): 300 to 531 s each on 32 vCPUs (AMD EPYC, Intel Xeon).", "r²SCAN+rVV10 single point in VASP, after a rough start in RPBE, 12 runs (123 to 129 atoms): 217 to 446 s each on 32 vCPUs (AMD EPYC, Intel Xeon).", "r²SCAN+rVV10 relaxation of a molecule in VASP, with the learned potential PET-MAD choosing the steps (6 atoms): 188 s on 8 vCPUs (AMD EPYC).", "r²SCAN+rVV10 single point of a molecule in VASP, after a rough start in RPBE (6 atoms): 118 s on 8 vCPUs (AMD EPYC).", "r²SCAN+rVV10 search for saddles and their ends in VASP, with the learned potential PET-MAD choosing the steps (129 atoms): 4,291 s on 32 vCPUs (AMD EPYC).", "search for the lowest product with the learned potential PET-MAD and D3(BJ) (129 atoms): 485 s on 16 vCPUs (AMD EPYC).", "rev-vdW-DF2 single point in VASP, after a rough start in RPBE, 5 runs (123 to 129 atoms): 181 to 291 s each on 16 vCPUs (AMD EPYC).", "RPBE single point in VASP, after a rough start in RPBE, 5 runs (123 to 129 atoms): 158 to 259 s each on 16 vCPUs (AMD EPYC).", "HSE06-D3(BJ) single point in VASP, after a rough start in RPBE, 5 runs (123 to 129 atoms): 421 to 557 s each on 32 vCPUs (AMD EPYC, Intel Xeon).", "rev-vdW-DF2 single point of a molecule in VASP, after a rough start in RPBE (6 atoms): 43 s on 8 vCPUs (AMD EPYC).", "RPBE single point of a molecule in VASP, after a rough start in RPBE (6 atoms): 24 s on 8 vCPUs (AMD EPYC).", "HSE06-D3(BJ) single point of a molecule in VASP, after a rough start in RPBE (6 atoms): 35 s on 8 vCPUs (AMD EPYC).", "r²SCAN+rVV10 force constants by finite differences in VASP, 4 runs (123 to 129 atoms): 5,257 to 6,094 s each on 32 vCPUs (AMD EPYC).", "r²SCAN+rVV10 force constants by finite differences in VASP (6 atoms): 969 s on 8 vCPUs (AMD EPYC)."]}